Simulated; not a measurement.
{"series": "cyclo[CCCH2CH2CCHCH2CH]* → cyclo[CCCH2CH2CCCH2CH]* + H*, on the clean faces of conductors", "what_changes": "the face", "about": "These values are gathered from the members' own records, and the series may have further members that aren't given here. A pair of members is compared in the methods that have both. The methods disagree on it if two put it in opposite orders, each by more than any stated margin, and it's otherwise too close to tell if one is within that margin. Signs are counted likewise. A percentage is null where the mean size is within the margin. Agreement between methods doesn't show that they're right.", "quantities": [{"quantity": "the reaction's energy, in eV", "methods_and_checks": ["Plane-wave PAW DFT. rev-vdW-DF2 made the structures and vibrations, from starts that learned potentials proposed, and r²SCAN+rVV10, optB88-vdW and RPBE are single points on those structures. optB88-vdW is close kin to rev-vdW-DF2, so their agreement shows little, and RPBE has no dispersion, so it binds large fragments too weakly. A star marks what is adsorbed. Each fragment is alone in its cell on a clean face, where a film that grows is crowded and rough. Energies are electronic, with no zero-point energy unless they say so. Against 9 binding energies of H, O and small molecules on Ru, Rh and Ir, derived from measurements, the mean absolute error was 0.33 eV (29% of the mean size) in rev-vdW-DF2, 0.49 (43%) in r²SCAN+rVV10, 0.33 (29%) in optB88-vdW and 0.29 (25%) in RPBE. In rev-vdW-DF2, all of them were too strong. RPBE's error is mostly that of NH₃ and two alkanes, which it binds too weakly or not at all. In rev-vdW-DF2, 7 differences between them of over 0.2 eV (0.61 on average) were 25% off, and 100% had the right sign. So rev-vdW-DF2 missed our pass mark (0.2 eV and 25%, with differences under 50% off and 85% right in sign). Trends between faces are barely tested. No measured case had a halogen, a precursor or a large ligand, or was on Mo or a compound."], "members": [{"member": "Ir(100)", "rev-vdW-DF2": -0.57, "r²SCAN+rVV10": -0.67, "optB88-vdW": -0.48, "RPBE": -0.5}, {"member": "Ir(111)", "rev-vdW-DF2": -0.07, "r²SCAN+rVV10": -0.18, "optB88-vdW": -0.02, "RPBE": -0.04}, {"member": "Rh(211)", "rev-vdW-DF2": -0.66, "r²SCAN+rVV10": -0.75, "optB88-vdW": -0.57, "RPBE": -0.41}, {"member": "Ru(0001)", "rev-vdW-DF2": -0.38, "r²SCAN+rVV10": -0.47, "optB88-vdW": -0.32, "RPBE": -0.32}], "agreement": {"margin": 0.05, "all methods but RPBE": {"on_each_member's_sign": {"agree": 3, "disagree": 0, "too_close_to_tell": 1}, "on_each_pair's_order": {"agree": 6, "disagree": 0}}, "all methods": {"on_each_member's_sign": {"agree": 3, "disagree": 0, "too_close_to_tell": 1}, "on_each_pair's_order": {"agree": 5, "disagree": 1}}, "r²SCAN+rVV10 against rev-vdW-DF2": {"on_each_member's_sign": {"agree": 4, "disagree": 0}, "on_each_pair's_order": {"agree": 6, "disagree": 0}, "mean_difference": -0.0975, "mean_absolute_difference_as_percent_of_the_mean_size": 23.2, "mean_absolute_difference_in_changes_between_members_as_percent_of_their_mean_size": 3.6}, "optB88-vdW against rev-vdW-DF2": {"on_each_member's_sign": {"agree": 3, "disagree": 0, "too_close_to_tell": 1}, "on_each_pair's_order": {"agree": 6, "disagree": 0}, "mean_difference": 0.0725, "mean_absolute_difference_as_percent_of_the_mean_size": 17.3, "mean_absolute_difference_in_changes_between_members_as_percent_of_their_mean_size": 7.7}, "RPBE against rev-vdW-DF2": {"on_each_member's_sign": {"agree": 3, "disagree": 0, "too_close_to_tell": 1}, "on_each_pair's_order": {"agree": 5, "disagree": 1}, "mean_difference": 0.103, "mean_absolute_difference_as_percent_of_the_mean_size": 24.4, "mean_absolute_difference_in_changes_between_members_as_percent_of_their_mean_size": 34.2}}}, {"quantity": "the barrier, as the rise from the reactants to the highest of them, the top and the products, in eV", "methods_and_checks": ["Plane-wave PAW DFT. rev-vdW-DF2 made the structures and vibrations, from starts that learned potentials proposed, and r²SCAN+rVV10, optB88-vdW and RPBE are single points on those structures. optB88-vdW is close kin to rev-vdW-DF2, so their agreement shows little, and RPBE has no dispersion, so it binds large fragments too weakly. A star marks what is adsorbed. Each fragment is alone in its cell on a clean face, where a film that grows is crowded and rough. Energies are electronic, with no zero-point energy unless they say so. Against 15 barriers of small molecules on Ru, Rh, Ir and NiAl, derived from measurements (three are those of functionals that match molecular beams, one of them RPBE), the mean absolute error was 0.41 eV (46% of the mean size) in rev-vdW-DF2, 0.50 (55%) in r²SCAN+rVV10, 0.35 (39%) in optB88-vdW and 0.16 (18%) in RPBE. On average rev-vdW-DF2 put the 7 from the gas 0.56 eV (77%) too low, the 5 splittings on the surface 0.29 eV (31%) too low and the 3 recombinations 0.28 eV (22%) too high. In rev-vdW-DF2, 29 differences between them of over 0.2 eV (0.87 on average) were 58% off, and 86% had the right sign. So rev-vdW-DF2 missed our pass mark (0.2 eV and 25%, with differences under 50% off and 85% right in sign). RPBE met it. Trends between faces are barely tested. No measured case had a halogen, a precursor or a large ligand, or was on Mo or a silicide."], "members": [{"member": "Ir(100)", "rev-vdW-DF2": 0.18, "r²SCAN+rVV10": 0.13, "optB88-vdW": 0.26, "RPBE": 0.23}, {"member": "Ir(111)", "rev-vdW-DF2": 0.69, "r²SCAN+rVV10": 0.62, "optB88-vdW": 0.77, "RPBE": 0.74}, {"member": "Rh(211)", "rev-vdW-DF2": 0.28, "r²SCAN+rVV10": 0.28, "optB88-vdW": 0.39, "RPBE": 0.56}, {"member": "Ru(0001)", "rev-vdW-DF2": 0.26, "r²SCAN+rVV10": 0.22, "optB88-vdW": 0.32, "RPBE": 0.32}], "agreement": {"margin": 0.05, "all methods but RPBE": {"on_each_member's_sign": {"agree": 4, "disagree": 0}, "on_each_pair's_order": {"agree": 5, "disagree": 0, "too_close_to_tell": 1}}, "all methods": {"on_each_member's_sign": {"agree": 4, "disagree": 0}, "on_each_pair's_order": {"agree": 5, "disagree": 0, "too_close_to_tell": 1}}, "r²SCAN+rVV10 against rev-vdW-DF2": {"on_each_member's_sign": {"agree": 4, "disagree": 0}, "on_each_pair's_order": {"agree": 5, "disagree": 0, "too_close_to_tell": 1}, "mean_difference": -0.04, "mean_absolute_difference_as_percent_of_the_mean_size": 11.3, "mean_absolute_difference_in_changes_between_members_as_percent_of_their_mean_size": 14.2}, "optB88-vdW against rev-vdW-DF2": {"on_each_member's_sign": {"agree": 4, "disagree": 0}, "on_each_pair's_order": {"agree": 5, "disagree": 0, "too_close_to_tell": 1}, "mean_difference": 0.0825, "mean_absolute_difference_as_percent_of_the_mean_size": 23.4, "mean_absolute_difference_in_changes_between_members_as_percent_of_their_mean_size": 9.7}, "RPBE against rev-vdW-DF2": {"on_each_member's_sign": {"agree": 4, "disagree": 0}, "on_each_pair's_order": {"agree": 5, "disagree": 0, "too_close_to_tell": 1}, "mean_difference": 0.11, "mean_absolute_difference_as_percent_of_the_mean_size": 31.2, "mean_absolute_difference_in_changes_between_members_as_percent_of_their_mean_size": 45.2}}}]}